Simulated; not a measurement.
{"formula": "Ba2AgInO4", "space_group": "P4/mmm", "property": "elastic stiffness", "method": {"name": "r²SCAN, from the stresses under strains of about 1% with the atoms relaxed, at 0 K", "program": "dft", "known_error": "In our tests of r²SCAN on semiconductors and insulators without moments, the bulk modulus was typically 6% from the measured one (167 crystals), and the shear modulus 4%, mostly too high (57)."}, "notes": ["The constants are the independent ones, in Voigt's notation, with x along a and y in the plane of a and b.", "The first three moduli are a polycrystal's, as Hill's means of Reuss's and Voigt's bounds, and they give the sound speeds and the Debye temperature. The hydrostatic bulk modulus is a single crystal's, in the limit of zero pressure. The minimum conductivity is Cahill's estimate of what vibrations alone would carry in the same solid fully disordered, at high temperature, and isn't the crystal's.", "An elastically stable crystal can still have unstable vibrations.", "The remaining notes are on the crystal's structure and ground state.", "r²SCAN puts Cu's and Ag's filled d levels too high, so such a compound's gap is typically 0.8 to 1.5 eV too narrow, and can close."], "caution": "Some of these results are doubtful; see the notes after them.", "structure": {"cell": {"a": 4.161, "c": 8.592}, "sites": [["Ag", "1a", 0, 0, 0], ["Ba", "2h", 0.5, 0.5, 0.2795], ["In", "1b", 0, 0, 0.5], ["O", "2e", 0, 0.5, 0.5], ["O", "2g", 0, 0, 0.2347]], "relaxed_in": "r²SCAN", "starting_structure": "a calculated one, made by putting other elements into a structure from the Materials Project or the Crystallography Open Database and relaxing it with the learned potential PET-OMat"}, "values": {"bulk_modulus_GPa": 88.3, "shear_modulus_GPa": 27.5, "young_modulus_GPa": 74.7, "poisson_ratio": 0.36, "elastically_stable": true, "elastic_constants_GPa": {"C11": 162, "C12": 52.2, "C13": 47.5, "C33": 175, "C44": 9.2, "C66": 46.7}, "density_g_per_cm3": 6.27, "hydrostatic_bulk_modulus_GPa": 88.3, "bulk_modulus_bounds_GPa": [88.3, 88.3], "shear_modulus_bounds_GPa": [18.4, 36.6], "universal_anisotropy_index": 4.9, "bulk_over_shear_modulus": 3.21, "young_moduli_along_x_y_z_GPa": [139, 139, 154], "linear_compressibilities_along_x_y_z_per_TPa": [3.86, 3.86, 3.61], "longitudinal_sound_speed_km_per_s": 4.46, "transverse_sound_speed_km_per_s": 2.09, "mean_sound_speed_km_per_s": 2.36, "debye_temperature_K": 265, "minimum_lattice_thermal_conductivity_W_per_m_K": 0.69}, "ground_state": {"method": "r²SCAN", "program": "dft", "energy_above_hull_meV_per_atom": 14, "magnetic_order": "none"}, "notes_on_the_results": {"notes": ["The crystal is so anisotropic that its polycrystal's shear modulus, and what follows from that, is only a rough guide."]}, "run_times": {"this_property": ["r²SCAN relaxation in a fixed cell for the elastic constants, 2 runs (8 atoms, 128 k-points, 5 steps): 11 to 12 s each on 16 vCPUs (AMD EPYC).", "r²SCAN relaxation in a fixed cell for the elastic constants, 3 runs (8 atoms, 128 k-points): from 10 s (1 step) to 20 s (3 steps) on 4 vCPUs (AMD EPYC), summing to 50 s.", "Together these used 9.5 vCPU-minutes."]}}